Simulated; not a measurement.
{"material": "anatase TiO₂ with 1 Zr for Ti in 8 formula units, as a (001) film at +2% biaxial strain", "wanted": "its permittivity, soft modes and gap, as a capacitor's dielectric", "series": ["anatase TiO₂ with 1 Zr for Ti in 8 formula units, as a (001) film under biaxial strain: the strain changes", "anatase TiO₂ with 1 Zr for Ti in 8 formula units, as a (hkl) film at +2% biaxial strain: the film's plane changes", "anatase TiO₂ with 1 M for Ti in 8 formula units, as a (001) film at +2% biaxial strain: M changes"], "method": "Plane-wave PAW DFT in VASP 6.6.1 (a patched build, r10), at 0 K and without spin, in a neutral periodic cell, Ti₇ZrO₁₆. It has a cutoff of 600 eV, mostly the GW potentials, a correction for Pulay stress, and 8 k-points, moved a quarter of a step off Γ. The learned potential PET-MAD searched for distortions from 33 shaken starts, and PBEsol relaxed its lowest minimum. Each functional relaxed the atoms and the lattice itself, and went on downhill wherever a vibration at Γ was unstable, alone or with a strain, whose stiffness was taken from the learned potential. So only distortions with this cell's period were tried. The film is a bulk cell with no surfaces, which can stretch and shear out of its plane. Its strain is counted from the stress-free cell's lattice in the same functional, with the shear that its dopants' order gives it, and is positive in tension. Force constants are by central differences: along all 69 directions in PBEsol, and along the soft and polar ones (15 in r²SCAN+rVV10 and 16 in the LDA) in the others, with PBEsol's between the rest. Optical permittivities and Born charges are by perturbation theory, which VASP doesn't have for meta-GGAs. So each permittivity that is labelled r²SCAN+rVV10 has that functional's structure and forces, but PBEsol's optical part and Born charges on that structure. For fields of 1 MV/cm, the atoms are relaxed at fixed strain under the field's forces on their zero-field Born charges, with the symmetry that the field leaves. Gaps are on a finer mesh through Γ. A hybrid's is for the r²SCAN+rVV10 structure, as PBEsol's gap there plus the hybrid's change from it on a coarse mesh. The dielectric-dependent hybrid is PBE0 with its share of exact exchange set to 1 over PBEsol's mean optical permittivity there.", "definitions": "Permittivities are relative and at fixed strain, for one domain with classical ions at 0 K, and have no part from moving walls, hopping defects or carriers. a, b and c are the conventional axes of the ideal anatase structure, as this cell deforms them. Where it shears them, values along a, b and c are along the three perpendicular directions that lie nearest to them. A mean is a third of the trace. A numerical range is for every force constant being 0.1 eV/Å² stiffer or softer, and a permittivity is given as over a value where a direction that carries a dipole is too flat to resolve. The permittivity between two fields is the change in electric displacement over the change in field, each applied to the relaxed cell. An axis's soft mode is the lowest transverse vibration that gives at least a tenth of the ions' permittivity along it, or else the one that gives most. Where several give about a tenth, a slight change in the forces can change which that is. Even with no strain, a film's plane can split equal vibrations, and so their share. A negative frequency is an imaginary one. A polar distortion is one that allows a polarisation which the ions on their ideal sites wouldn't, and may be only a dopant's off-centring. Shifts are from the nearest ideal sites, less the anions' mean shift. Their polarisation has no part from the electrons, and includes that of the atoms that move around a dopant or vacancy, which isn't ferroelectricity. Space groups hold within 0.012 Å, and coordinations are Hoppe's effective ones. A cell's framework is the bonds of the cations on Ti's sites, up to 1.3 times each one's mean length. The cell counts as its phase while it keeps most of the ideal framework's bonds, gains few others, and keeps roughly its shape, so it may be tilted, distorted, or rebuilt around a dopant.", "known_errors": ["Against measurements, where the first method is judged by marks that were set beforehand. In these checks alone, a cell with any polar distortion counts as having a 1/ε of 0, since none of the measured crystals is ferroelectric.", "1/ε of rutile, anatase, SnO₂ and GeO₂ at room temperature, in r²SCAN+rVV10, PBEsol and the LDA: 7 values are off by a mean 27%, 31% and 21%, or with signs −23%, −31% and −19% (mark 20%). That misses.", "1/ε of rutile, titanates and BaZrO₃ under 50 K, in r²SCAN+rVV10, PBEsol and the LDA: 6 values are off by a mean 32%, 49% and 31%, or with signs −27%, −49% and −2.7% (mark 20%). That misses.", "1/ε between undoped oxides or their axes, in r²SCAN+rVV10, PBEsol and the LDA: 20 changes are off by 23%, 24% and 26% of their mean size (mark 50%); the sign is right in 20, 20 and 20 of 20 (mark 80%). That passes. Scored again afterwards, with each polar cell's own permittivity: 20 changes are off by 24%, 26% and 26% of their mean size; the sign is right in 20, 19 and 20 of 20.", "1/ε with doping or alloying, in rutile, perovskites and MgO, where Al in rutile has only a sign, in r²SCAN+rVV10, PBEsol and the LDA: 7 changes are off by 132%, 122% and 136% of their mean size (mark 50%); the sign is right in 8, 5 and 7 of 10 (mark 80%). That misses. Scored again afterwards, with each polar cell's own permittivity: 7 changes are off by 62%, 72% and 63% of their mean size; the sign is right in 8, 6 and 7 of 10.", "Anatase's soft mode under strain, with no measurement on strained rutile, in r²SCAN+rVV10, PBEsol and the LDA: 3 changes are off by 113%, 121% and 62% of their mean size (mark 50%); the sign is right in 3, 3 and 3 of 3 (mark 100%). That misses.", "SrTiO₃'s permittivity between ±1 MV/cm at room temperature, from a fit that is probably extrapolated, and which of two directions in rutile a field lowers more, in r²SCAN+rVV10, PBEsol and the LDA: 1 value is off by 39%, 54% and 17%, or with signs 39%, 54% and 17% (mark 30%); the sign is right in 1, 1 and 1 of 1 (mark 100%). That misses.", "Undoped oxides' soft modes at room temperature, in r²SCAN+rVV10, PBEsol and the LDA: 11 values are off by a mean 17%, 27% and 15%, or with signs −14%, −27% and −9% (mark 15%). That misses.", "Lattice constants from rutile to RuO₂, IrO₂ and SnO₂, in r²SCAN+rVV10, PBEsol and the LDA: 6 changes are off by 10%, 17% and 16% of their mean size (mark 20%); the sign is right in 6, 6 and 6 of 6 (mark 100%). That passes.", "Undoped oxides' lattice constants at room temperature, in r²SCAN+rVV10, PBEsol and the LDA: 12 values are off by a mean 0.2%, 0.3% and 1.2%, or with signs −0.2%, −0.3% and −1.2% (mark 0.5%). That passes.", "Undoped oxides' optical permittivity, which for the first method is PBEsol's on its structure, in r²SCAN+rVV10, PBEsol and the LDA: 7 values are off by a mean 15%, 16% and 15%, or with signs 15%, 16% and 15% (mark 10%). That misses.", "Undoped oxides' gaps, mostly optical ones, in HSE06, the dielectric-dependent hybrid, r²SCAN+rVV10, PBEsol and the LDA: 18 values are off by a mean 8%, 6%, 29%, 42% and 40%, or with signs −2.6%, 3.0%, −29%, −42% and −40% (mark 10%); 11 changes are off by 38%, 20%, 38%, 48% and 43% of their mean size (mark 50%); the sign is right in 10, 11, 10, 9 and 10 of 11 (mark 80%). That passes.", "A ferroelectric cell's permittivity is that of one frozen domain. So a dopant or strain that makes it more polar can lower it here, and yet raise it at room temperature, by bringing the Curie point nearer. No such permittivity has a check against measurements.", "A finer k-mesh moved a soft mode's force constant by up to 0.1 eV/Å² in rutile, anatase and SrTiO₃, which is about 3% of a permittivity of 100, and 30% of one of 1,000. Equivalent axes can differ by as much. Four cases were repeated whole on finer meshes, which moved their gaps by under 1%.", "In the first 63 repeats in Quantum ESPRESSO, with other potentials, PBEsol's 1/ε differed by a median 3%. Soft crystals differed more: KTaO₃'s permittivity was about 330 here and 2,500 there, and BaO's 109 and 75.", "A doped cell is one arrangement, and not an average over them. So the arrangement, and the cell's shape, can decide the sign of a change, and of a trend with the share.", "The learned potential slightly favours polar forms. Of the first 135 cells that were searched again from another seed, two ended lower, by 1 and 4 meV per formula unit. "], "doubts": ["Some of these results are doubtful; see the notes after them."], "static_permittivity_normal_to_the_film": {"r²SCAN+rVV10": 32.5, "LDA": 29.9}, "static_permittivity_along_a_b_c": {"r²SCAN+rVV10": [81.3, 81.3, 32.6], "LDA": [87.3, 87.3, 30.0]}, "mean_static_permittivity": {"r²SCAN+rVV10": 65.1, "LDA": 68.2}, "principal_static_permittivities": {"r²SCAN+rVV10": [28.2, 75.6, 91.4], "LDA": [26.7, 83.1, 94.7]}, "optical_permittivity_along_a_b_c": {"LDA": [6.52, 6.52, 6.05]}, "normal to the film": {"static_permittivity's_numerical_range": {"r²SCAN+rVV10": [31.9, 33.1], "LDA": [29.3, 30.7]}, "permittivity_between_fields_of_±1_MV_per_cm": {"r²SCAN+rVV10": 32.5, "LDA": 30.0}, "polarisation_gained_in_each_field_uC_per_cm2": {"r²SCAN+rVV10": [2.79, 2.79], "LDA": [2.57, 2.57]}, "energy_stored_in_each_field_J_per_cm3": {"r²SCAN+rVV10": [1.39, 1.39], "LDA": [1.29, 1.29]}}, "its_share_of_the_ions'_permittivity": {"r²SCAN+rVV10": [0.14, 0.14, 0.15], "LDA": [0.13, 0.13, 0.11]}, "gap_eV": {"r²SCAN+rVV10": 2.49, "LDA": 1.99, "HSE06": 3.64, "dielectric-dependent hybrid": 3.54}, "dielectric-dependent_hybrid's_share_of_exact_exchange": 0.159, "space_group": {"r²SCAN+rVV10": "P2, with a polar distortion", "PBEsol": "P2, with a polar distortion", "LDA": "P2, with a polar distortion"}, "a_b_c_A": {"r²SCAN+rVV10": [3.877, 3.877, 9.446], "LDA": [3.844, 3.844, 9.368]}, "angles_deg": {"r²SCAN+rVV10": [89.8, 89.8, 90.0], "LDA": [89.8, 89.8, 90.0]}, "volume_per_formula_unit_A3": {"r²SCAN+rVV10": 35.5, "LDA": 34.6}, "mean_polar_shift_of_Ti_along_a_b_c_A": {"r²SCAN+rVV10": [0.008, -0.008, 0.0], "LDA": [0.008, -0.008, 0.0]}, "polarisation_of_the_ions'_shifts_by_formal_charges_uC_per_cm2": {"r²SCAN+rVV10": 2.2, "LDA": 2.1}, "as_a_film": {"normal_along_a_b_c": [0.0, 0.0, 1.0], "mean_stress_in_the_plane_GPa": {"r²SCAN+rVV10": 5.3, "LDA": 5.7}, "energy_over_the_stress-free_cell_meV_per_formula_unit": {"r²SCAN+rVV10": 24.6, "LDA": 25.3}}, "what_explains_them_in_r²SCAN+rVV10": {"by_element": {"Ti": {"mean_bond_A": 1.958, "shortest_bond_A": 1.87, "coordination": 5.9, "largest_shift_A": 0.15}, "Zr": {"mean_bond_A": 2.074, "shortest_bond_A": 2.058, "coordination": 6.0, "largest_shift_A": 0.02}, "O": {"largest_shift_A": 0.14}}, "framework's_bonds": {"ideal": 48, "lost": 0, "new": 0}, "valence_edge": {"over_the_mean_potential_at_the_oxygen_cores_eV": 122.32, "elements'_shares": {"O": 0.97}}, "conduction_edge": {"over_the_mean_potential_at_the_oxygen_cores_eV": 124.81, "elements'_shares": {"Ti": 0.95, "O": 0.05}}}, "changes": {"from": "anatase TiO₂ with 1 Zr for Ti in 8 formula units, as a (001) film at 0% biaxial strain", "1000 over the static permittivity normal to the film": {"r²SCAN+rVV10": -8.0, "LDA": -6.4, "methods_agree_on_the_sign": "yes"}, "1000 over the mean static permittivity": {"r²SCAN+rVV10": -0.9, "LDA": -5.1, "methods_agree_on_the_sign": "too close to tell"}, "the permittivity between fields of ±1 MV/cm normal to the film": {"r²SCAN+rVV10": 6.7, "LDA": 4.9, "methods_agree_on_the_sign": "yes"}, "the gap, in eV": {"r²SCAN+rVV10": -0.05, "LDA": -0.13, "HSE06": -0.04, "dielectric-dependent hybrid": -0.02, "methods_agree_on_the_sign": "too close to tell"}}, "a_further_search": "A search three times as long as the first, from another seed, ended no more than 0.5 meV per formula unit lower in PBEsol.", "r²SCAN+rVV10_structure": {"cell_A": [[3.877, 3.877, 0.0], [3.877, -3.877, 0.0], [-0.034, -0.034, -9.446]], "fractional_positions": {"Ti": "0.0000 0.5033 0.5000; 0.2309 0.2626 0.2425; 0.0000 0.9850 0.0000; 0.2627 0.7560 0.7583; 0.7691 0.2626 0.7575; 0.7373 0.7560 0.2417; 0.5000 0.4834 0.0000", "Zr": "0.5000 0.0028 0.5000", "O": "0.9973 0.5003 0.2834; 0.0027 0.5003 0.7166; 0.0030 0.0004 0.7934; 0.4986 0.9972 0.2774; 0.2480 0.2483 0.0364; 0.2403 0.2608 0.4512; 0.5014 0.9972 0.7226; 0.9970 0.0004 0.2066; 0.2415 0.7426 0.5488; 0.2493 0.7458 0.9636; 0.5030 0.4988 0.7934; 0.7597 0.2608 0.5488; 0.7507 0.7458 0.0364; 0.7585 0.7426 0.4512; 0.7520 0.2483 0.9636; 0.4970 0.4988 0.2066"}}, "notes_on_the_results": {"doubts": ["In r²SCAN+rVV10, PBEsol and the LDA the cell is polar, so its permittivity may be a frozen ferroelectric's, and far from that at room temperature."]}, "run_times": ["a search with the learned potential PET-MAD, 3 runs (24 atoms): 84 to 146 s each on 16 vCPUs (AMD EPYC).", "PBEsol relaxation in VASP, 5 runs (24 atoms): 118 to 245 s each on 16 vCPUs (AMD EPYC, Intel Xeon).", "PBEsol forces on displaced atoms in VASP, 4 runs (24 atoms): 900 to 1,428 s each on 16 vCPUs (AMD EPYC).", "r²SCAN+rVV10 relaxation in VASP, 2 runs (24 atoms): 534 to 912 s each on 16 vCPUs (Intel Xeon).", "PBEsol permittivity and Born charges by perturbation theory in VASP, 3 runs (24 atoms): 610 to 752 s each on 16 vCPUs (AMD EPYC).", "r²SCAN+rVV10 forces on displaced atoms in VASP, 6 runs (24 atoms): 664 to 889 s each on 16 vCPUs (AMD EPYC, Intel Xeon).", "r²SCAN+rVV10 relaxation under constant forces in VASP (24 atoms): 579 s on 16 vCPUs (Intel Xeon).", "r²SCAN+rVV10 levels on a fine mesh in VASP (24 atoms): 357 s on 16 vCPUs (Intel Xeon).", "PBEsol relaxation under constant forces in VASP (24 atoms): 180 s on 16 vCPUs (AMD EPYC).", "PBEsol levels on a fine mesh in VASP, 3 runs (24 atoms): 271 to 350 s each on 16 vCPUs (AMD EPYC).", "LDA relaxation in VASP, 2 runs (24 atoms): 184 to 233 s each on 16 vCPUs (AMD EPYC).", "LDA forces on displaced atoms in VASP, 3 runs (24 atoms): 219 to 1,099 s each on 16 vCPUs (AMD EPYC).", "LDA permittivity and Born charges by perturbation theory in VASP (24 atoms): 572 s on 16 vCPUs (AMD EPYC).", "LDA relaxation under constant forces in VASP (24 atoms): 206 s on 16 vCPUs (AMD EPYC).", "LDA levels on a fine mesh in VASP (24 atoms): 279 s on 16 vCPUs (AMD EPYC).", "HSE06 single point in VASP, 2 runs (24 atoms): 606 to 811 s each on 32 vCPUs (AMD EPYC).", "dielectric-dependent hybrid single point in VASP (24 atoms): 432 s on 32 vCPUs (AMD EPYC)."]}